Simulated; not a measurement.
{"formula": "Zr4NbC4", "space_group": "I4/m", "property": "magnetic moments under pressure", "method": {"name": "r²SCAN, from cells of slightly less and more volume with the shape and atoms relaxed, at 0 K", "program": "dft", "known_error": "In our tests of r²SCAN on three strongly magnetic metals, the net moment's fall with pressure was within 12% of the measured one in two of them, but three times too small in YFe₂, and in 29 crystals whose d ln m/d ln V was 1 or more, another meta-GGA found no magnetic order in half, and typically differed by a factor of two in the rest."}, "caution": "The crystal's structure or ground state is in some doubt; see the notes after the results.", "values": {"log_moment_slope_with_log_volume": null, "hydrostatic_bulk_modulus_GPa": 197}, "structure": {"cell": {"a": 7.329, "c": 4.724}, "sites": [["Zr", "8h", 0.1912, 0.3913, 0], ["Nb", "2a", 0, 0, 0], ["C", "8h", 0.0943, 0.708, 0]], "relaxed_in": "r²SCAN", "starting_structure": "a calculated one from the Alexandria database"}, "ground_state": {"method": "r²SCAN", "program": "dft", "energy_above_hull_meV_per_atom": 64, "magnetic_order": "ferromagnetic", "kind_of_order_is_decided_in_this_method": false}, "notes_on_the_results": {"notes": ["With 2% less and more volume (steps of 0.02 in ln V), and the shape and atoms relaxed, in the same magnetic order, the pressure changes by +4.12 and −3.77 GPa, which is a bulk modulus of 197 GPa. Each 1% of volume changes a by 0.34% and c by 0.32%.", "The moments are too weak for a slope, at 0.040 μB per atom. From the squeezed cell to the stretched one, the integral of the spin density's size is 0.038, 0.040 and 0.041 μB per atom.", "The remaining notes are on the crystal's structure and ground state.", "The magnetic order is undecided, since the lowest states are too close to rank with confidence. DFT often gives a metal weak moments that the real one lacks, so this one's may not be real."]}, "run_times": {"this_property": ["r²SCAN relaxation in a fixed cell, 5 runs (9 atoms, 768 k-points, spin-polarised): from 22 s (5 steps) to 32 s (3 steps) on 16 vCPUs (AMD EPYC), summing to 2.2 min."]}}